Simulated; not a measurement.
{"formula": "Cs2NbI5Br", "space_group": "I4mm", "property": "Bader charges", "method": {"name": "r²SCAN+rVV10, with Bader's analysis of the density", "program": "our DFT code", "known_error": "In our tests on over 100 crystals, our DFT code's and VASP's mean charges of an element differed by 0.01 e in the median, and by about 0.3 e at most, in perchlorates, where our DFT code's match a calculation with all the electrons."}, "notes": ["Sites are numbered by element in the order of the structure's list, and are given only where an element's atoms differ by 0.05 e or more.", "A Bader charge is not an oxidation state: in a salt it's usually smaller, and in an alloy it also counts how the atoms share the space.", "Our own script averages the atoms' charges, and gives any maximum of the density on a bond between two like atoms of a non-metal or metalloid to those atoms.", "The values leave out spin–orbit coupling.", "The remaining notes are on the crystal's structure and ground state.", "Without a U, the gap in r²SCAN+rVV10 of a compound with moments on an open d shell can be several times too narrow.", "r²SCAN+rVV10 can choose the wrong magnetic order, or give one to a crystal that really has none."], "values": {"mean_charges_e": {"Cs": 0.84, "Nb": 1.73, "I": -0.57, "Br": -0.58}, "charges_of_unlike_sites_e": {"I1": -0.52, "I2": -0.58}, "mean_basin_volumes_Å3": {"Cs": 39.1, "Nb": 14.8, "I": 47.5, "Br": 39.3}}, "structure": {"cell": {"a": 8.286, "c": 10.782}, "sites": [["Cs", "4b", 0, 0.5, 0], ["Nb", "2a", 0, 0, 0.2457], ["I", "2a", 0, 0, 0.503], ["I", "8c", 0.2419, 0.2419, 0.2501], ["Br", "2a", 0, 0, 0.0112]], "relaxed_in": "r²SCAN+rVV10", "starting_structure": "a calculated one from the Alexandria database"}, "ground_state": {"method": "r²SCAN+rVV10", "program": "our DFT code", "energy_above_hull_meV_per_atom": 0, "magnetic_order": "antiferromagnetic"}, "run_times": {"this_property": ["Our DFT code, r²SCAN+rVV10 single point with Bader charges (18 atoms, 64 k-points, spin-polarised): 93 s on 16 vCPUs (Intel Xeon)."]}}